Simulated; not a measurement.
{"series": "Core levels after adsorption of the chlorosilanes on Si(100)-(2×1), with one NH₂ and one H on each dimer, and every NH₂ on the same side of the row", "what_changes": "the number of Cl", "about": "These values are gathered from the members' own records, and the series may have further members that aren't given here. A pair of members is compared in the methods that have both. The methods disagree on it if two put it in opposite orders, each by more than any stated margin, and it's otherwise too close to tell if one is within that margin. Signs are counted likewise. A percentage is null where the mean size is within the margin. Agreement between methods doesn't show that they're right.", "quantities": [{"quantity": "Si 2p3/2 binding energy from the clean face's vacuum level, in eV", "methods_and_checks": ["Plane-wave PAW DFT in VASP 6.6.1, as the difference of total energies with and without a core hole, corrected on a surface for the hole's periodic images. Each functional takes the same structure, which r²SCAN+rVV10 in our DFT code relaxed, mostly from a learned potential's proposal. Each element's binding energies are tied to one measured line, so the functionals' agreement on their size shows little, and it's their changes between members that test them. The runs have a frozen core, and on our test molecules r²SCAN's 2p shifts of Al, Si, P and S were on average 6 to 7% larger than all-electron PySCF's, by up to 0.6 eV, and some metals' were off by as large a share or more. A small shift whose initial- and final-state parts nearly cancel can be off by a larger one. A member with unlike atoms of an element gives the sort that its note names. Unless the quantity names an element, that atom can be of another element from one member to the next, as the one that binds comes first. Outside metals each face has its own zero, its vacuum level, so a change of binding energy between faces includes that of their potentials, and spectra wouldn't show it as it stands. Members can differ in their site and coverage, and their own records have the known errors."], "members": [{"member": "SiH2Cl2", "note": "2p3/2 of Si in SiH2Cl2, bonded to 2 H and 2 Cl, and to N of the surface; its sort is unchecked against measurements", "r²SCAN": 106.01, "HSE06": 106.09, "PBEsol": 105.83}, {"member": "SiHCl3", "note": "2p3/2 of Si in SiHCl3, bonded to H and 3 Cl, and to N of the surface; its sort is unchecked against measurements", "r²SCAN": 106.68, "HSE06": 106.78, "PBEsol": 106.46}, {"member": "SiCl4", "note": "2p3/2 of Si in SiCl4, bonded to 4 Cl, and to N of the surface; its own record has a doubt; its sort is unchecked against measurements. Its energy was slow to settle, probably as electrons drifted into a level that the hole pulls down, so every functional's value may include some or all of that transfer.", "r²SCAN": 107.55, "HSE06": 107.67, "PBEsol": 107.27}], "agreement": {"margin": 0.1, "all methods": {"on_each_member's_sign": {"agree": 3, "disagree": 0}, "on_each_pair's_order": {"agree": 3, "disagree": 0}}, "HSE06 against r²SCAN": {"on_each_member's_sign": {"agree": 3, "disagree": 0}, "on_each_pair's_order": {"agree": 3, "disagree": 0}, "mean_difference": 0.1, "mean_absolute_difference_as_percent_of_the_mean_size": 0.1, "mean_absolute_difference_in_changes_between_members_as_percent_of_their_mean_size": 2.6}, "PBEsol against r²SCAN": {"on_each_member's_sign": {"agree": 3, "disagree": 0}, "on_each_pair's_order": {"agree": 3, "disagree": 0}, "mean_difference": -0.227, "mean_absolute_difference_as_percent_of_the_mean_size": 0.2, "mean_absolute_difference_in_changes_between_members_as_percent_of_their_mean_size": 6.5}}}, {"quantity": "shift of the named atom's line from the free molecule's, in eV", "methods_and_checks": ["Plane-wave PAW DFT in VASP 6.6.1, as the difference of total energies with and without a core hole, corrected on a surface for the hole's periodic images. Each functional takes the same structure, which r²SCAN+rVV10 in our DFT code relaxed, mostly from a learned potential's proposal. Each element's binding energies are tied to one measured line, so the functionals' agreement on their size shows little, and it's their changes between members that test them. The runs have a frozen core, and on our test molecules r²SCAN's 2p shifts of Al, Si, P and S were on average 6 to 7% larger than all-electron PySCF's, by up to 0.6 eV, and some metals' were off by as large a share or more. A small shift whose initial- and final-state parts nearly cancel can be off by a larger one. A member with unlike atoms of an element gives the sort that its note names. Unless the quantity names an element, that atom can be of another element from one member to the next, as the one that binds comes first. Outside metals each face has its own zero, its vacuum level, so a change of binding energy between faces includes that of their potentials, and spectra wouldn't show it as it stands. Members can differ in their site and coverage, and their own records have the known errors."], "members": [{"member": "SiH2Cl2", "note": "2p3/2 of Si in SiH2Cl2, bonded to 2 H and 2 Cl, and to N of the surface; counted from free SiH2Cl2's Si bonded to 2 H and 2 Cl; its sort is unchecked against measurements", "r²SCAN": -2.84, "HSE06": -2.79, "PBEsol": -2.91}, {"member": "SiHCl3", "note": "2p3/2 of Si in SiHCl3, bonded to H and 3 Cl, and to N of the surface; counted from free SiHCl3's Si bonded to H and 3 Cl; its sort is unchecked against measurements", "r²SCAN": -2.86, "HSE06": -2.82, "PBEsol": -2.93}, {"member": "SiCl4", "note": "2p3/2 of Si in SiCl4, bonded to 4 Cl, and to N of the surface; counted from free SiCl4's Si bonded to 4 Cl; its own record has a doubt; its sort is unchecked against measurements. Its energy was slow to settle, probably as electrons drifted into a level that the hole pulls down, so every functional's value may include some or all of that transfer.", "r²SCAN": -2.65, "HSE06": -2.61, "PBEsol": -2.71}], "agreement": {"margin": 0.1, "all methods": {"on_each_member's_sign": {"agree": 3, "disagree": 0}, "on_each_pair's_order": {"agree": 2, "disagree": 0, "too_close_to_tell": 1}}, "HSE06 against r²SCAN": {"on_each_member's_sign": {"agree": 3, "disagree": 0}, "on_each_pair's_order": {"agree": 2, "disagree": 0, "too_close_to_tell": 1}, "mean_difference": 0.0433, "mean_absolute_difference_as_percent_of_the_mean_size": 1.6, "mean_absolute_difference_in_changes_between_members_as_percent_of_their_mean_size": 4.8}, "PBEsol against r²SCAN": {"on_each_member's_sign": {"agree": 3, "disagree": 0}, "on_each_pair's_order": {"agree": 2, "disagree": 0, "too_close_to_tell": 1}, "mean_difference": -0.0667, "mean_absolute_difference_as_percent_of_the_mean_size": 2.4, "mean_absolute_difference_in_changes_between_members_as_percent_of_their_mean_size": 4.8}}}, {"quantity": "Cl 2p3/2 binding energy from the clean face's vacuum level, in eV", "methods_and_checks": ["Plane-wave PAW DFT in VASP 6.6.1, as the difference of total energies with and without a core hole, corrected on a surface for the hole's periodic images. Each functional takes the same structure, which r²SCAN+rVV10 in our DFT code relaxed, mostly from a learned potential's proposal. Each element's binding energies are tied to one measured line, so the functionals' agreement on their size shows little, and it's their changes between members that test them. The runs have a frozen core, and on our test molecules r²SCAN's 2p shifts of Al, Si, P and S were on average 6 to 7% larger than all-electron PySCF's, by up to 0.6 eV, and some metals' were off by as large a share or more. A small shift whose initial- and final-state parts nearly cancel can be off by a larger one. A member with unlike atoms of an element gives the sort that its note names. Unless the quantity names an element, that atom can be of another element from one member to the next, as the one that binds comes first. Outside metals each face has its own zero, its vacuum level, so a change of binding energy between faces includes that of their potentials, and spectra wouldn't show it as it stands. Members can differ in their site and coverage, and their own records have the known errors."], "members": [{"member": "SiH2Cl2", "note": "2p3/2 of Cl in SiH2Cl2, bonded to Si; the mean of 1 at 202.73 and 1 at 203.80 in r²SCAN; its sort is unchecked against measurements", "r²SCAN": 203.26, "HSE06": 203.25, "PBEsol": 203.25}, {"member": "SiHCl3", "note": "2p3/2 of Cl in SiHCl3, bonded to Si; the mean of 1 at 202.85 and 2 at 203.81 in r²SCAN; its sort is unchecked against measurements", "r²SCAN": 203.49, "HSE06": 203.48, "PBEsol": 203.46}, {"member": "SiCl4", "note": "2p3/2 of Cl in SiCl4, bonded to Si; the mean of 1 at 203.16 and 3 at 203.64 in r²SCAN; its sort is unchecked against measurements", "r²SCAN": 203.52, "HSE06": 203.52, "PBEsol": 203.49}], "agreement": {"margin": 0.1, "all methods": {"on_each_member's_sign": {"agree": 3, "disagree": 0}, "on_each_pair's_order": {"agree": 2, "disagree": 0, "too_close_to_tell": 1}}, "HSE06 against r²SCAN": {"on_each_member's_sign": {"agree": 3, "disagree": 0}, "on_each_pair's_order": {"agree": 2, "disagree": 0, "too_close_to_tell": 1}, "mean_difference": -0.00667, "mean_absolute_difference_as_percent_of_the_mean_size": 0.0, "mean_absolute_difference_in_changes_between_members_as_percent_of_their_mean_size": 3.8}, "PBEsol against r²SCAN": {"on_each_member's_sign": {"agree": 3, "disagree": 0}, "on_each_pair's_order": {"agree": 2, "disagree": 0, "too_close_to_tell": 1}, "mean_difference": -0.0233, "mean_absolute_difference_as_percent_of_the_mean_size": 0.0, "mean_absolute_difference_in_changes_between_members_as_percent_of_their_mean_size": 7.7}}}]}